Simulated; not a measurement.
{"formula": "SnTe", "space_group": "Fm-3m", "property": "relaxed structure and ground state", "method": {"name": "r²SCAN", "program": "VASP 6.6.1", "in_general": "The crystal is relaxed with density functional theory in VASP, a plane-wave PAW code, using r²SCAN, a meta-GGA functional, with spin. DFT starts from a learned potential's guess (PET-MAD or PET-OMat) where that lies near the starting structure, and from the starting structure too where the guess goes far. A few collinear magnetic orders are tried wherever a moment survives, and the relaxation keeps the starting symmetry unless such an order lowers it. All this is at 0 K, for perfectly ordered crystals, without zero-point energy, spin–orbit coupling, a Hubbard U or long-range dispersion forces. VASP gives the energies, forces and stresses, and our own optimiser moves the atoms and the cell, with the stress corrected for the finite cutoff.", "caveats": ["Spin–orbit coupling, which is left out, may narrow or close this gap. In our tests on 257 tellurides, pooled over methods from PBE and r²SCAN to hybrids and G₀W₀, it took 0.2 eV off the gap in the median, and up to 0.6."]}, "values": {"volume_Å3_per_atom": 32.43, "density_g_per_cm3": 6.31, "formation_energy_eV_per_atom": -0.27, "cohesive_energy_eV_per_atom": 3.01, "band_gap_eV": 0.15, "least_direct_gap_eV": 0.15, "magnetic_order": "none"}, "structure": {"cell": {"a": 6.378}, "sites": [["Sn", "4a", 0, 0, 0], ["Te", "4b", 0.5, 0.5, 0.5]], "relaxed_in": "r²SCAN", "starting_structure": "a measured one from the Crystallography Open Database", "before_relaxation": {"space_group": "Fm-3m", "cell": {"a": 6.32}, "sites": [["Sn", "4a", 0, 0, 0], ["Te", "4b", 0.5, 0.5, 0.5]]}}, "measured": ["Measured at an unlisted temperature: a = 6.320 Å (Russian Journal of Inorganic Chemistry 31, 729, 1986; COD 4031692). The relaxed volume is 2.8% larger."], "notes_on_the_results": {"notes": ["Relaxed SnTe: space group Fm-3m, 2 atoms in the primitive cell, 32.43 Å³ per atom, 6.31 g/cm³", "Neighbours: Sn has 6 Te at 3.19 Å [SnTe₆ octahedron]. Te has 6 Sn at 3.19 Å.", "Formation energy: −0.270 eV per atom, from grey Sn (space group Fd-3m) and trigonal Te (space group P3_121).", "Cohesive energy: 3.01 eV per atom, from free atoms. The elements' own are Sn 3.22, Te 2.27. These all leave out spin–orbit coupling, which usually lowers a free atom's energy more than a bound one's, and so would probably lower the crystal's cohesive energy by up to about 0.28 eV per atom.", "Magnetism: no moments survive from a start with parallel spins.", "Band gap (r²SCAN): 0.15 eV, direct, at L. Spin–orbit coupling, which is left out, may narrow or close this gap. In our tests on 257 tellurides, pooled over methods from PBE and r²SCAN to hybrids and G₀W₀, it took 0.2 eV off the gap in the median, and up to 0.6."]}, "run_times": {"this_calculation": ["VASP, r²SCAN single point, 2 runs (2 atoms): 16 s (4×4×4 k-mesh, spin-polarised, light settings) and 18 s (7×7×7 k-mesh) on 4 vCPUs (AMD EPYC).", "The learned potential PET-OMat, finite-difference Hessian to precondition DFT's relaxation (2 atoms): 11 s on 4 vCPUs (AMD EPYC).", "VASP, r²SCAN relaxation (2 atoms, 5×5×5 k-mesh, 3 steps): 45 s on 4 vCPUs (AMD EPYC).", "VASP, r²SCAN single point with band energies (2 atoms, 7×7×7 k-mesh, bands at 90 k-points): 42 s on 4 vCPUs (Intel Xeon).", "Together these used 8.8 vCPU-minutes."]}}